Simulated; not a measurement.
{"material": "Cu(111) on N-ended TaN(0001) (tungsten carbide structure)", "family": "metal films on conducting carbides and nitrides", "design": {"metal": "Cu(111)", "substrate": "theta-TaN(0001):N"}, "interface": "Cu(111) on N-ended TaN(0001) (tungsten carbide structure)", "metal_structure": "fcc", "model": "A clean film on a clean face, at 0 K. It is strained to a common cell with at least six of its atoms to a layer, and never to a smaller one or a multiple of that, even where the two lattices match, so it usually meets the face at many different sites. The work of adhesion is the work to part them, or twice the metal's surface energy if that is less. The contact angle follows from it by the Young–Dupré equation.", "method": "r²SCAN+rVV10 with PAW at 450 eV, in the DFT code. The learned potential PET-MAD searched for the face's reconstruction and the film's placing, and DFT relaxed the lowest that it found, with the ceramic's lower half held and the film's outer layers rigid. There is no dipole correction. Each material's crystal and surface energy, and an insulator's band edges, were calculated once beforehand, and aren't among this design's timed runs.", "check_against_measurements": {"summary": "The work of adhesion was compared with published wetting, mostly read at second hand (Samsonov 1980, Xiao 1996, Nicholas 1998, Frage 2002, and others). Nearly all is of liquid drops, whose works were divided by 0.78, the median ratio of the liquids' measured tensions to the calculated surface energies. Only six pairs on these crystals were scored, too few for a verdict. Changes between Ag, Cu, Co and Ni on TiN were 0.89 J/m² off, against 1.68 for predicting none. The one change of substrate was 2.7 J/m² off, against a single doubtful angle for Co on ZrN, so the least change is supported only for a change of metal. On TiN and TiC, Ag, Cu, Co and Sn came out 0.5 to 1.2 J/m² too high. Pairs that reacted in the laboratory or were disputed were left out, though some are allowed here, such as Co on TiC. The angle was not scored, and the height is unchecked. Those six are all on the rock salt structure. Two that were found later, Cu on Mo₂C and Ag on Ti₂SnC, were missed by 0.1 and 0.2 J/m². The second was calculated to wet fully, so its value is just twice silver's surface energy. The other structures are unchecked, as are films of Sb, Bi and compounds.", "properties": {"work of adhesion": {"bar": "missed, with an error in a change of 1.30 J/m² where at most 0.45 was allowed, on 4 independent changes where 8 were needed", "least_change_taken_as_resolved": "1.5 J/m²"}}}, "known_limit": "The work to part is the strained film's, while the metal's surface energy is the unstrained one. The contact angle, the cap on the work of adhesion and any interface energy therefore mix the two, and may be biased where the strain changes the film's area by over 5%, as it does in this cell. The size of that bias wasn't calculated.", "warnings": ["This face's ending names its highest atoms, or an ionic crystal's highest cation, which needn't make up its whole outer plane."], "work_of_adhesion_J_per_m2": 2.97, "work_to_part_J_per_m2": 2.97, "work_to_part_before_sides_relax_J_per_m2": 3.74, "work_to_part_by_PET_MAD_J_per_m2": 2.29, "given_back_as_sides_relax_J_per_m2": {"film": 0.07, "ceramic": 0.7}, "contact_angle_degrees": 53, "metal_surface_energy_J_per_m2": 1.85, "ceramic_surface_energy_mean_of_both_faces_J_per_m2": 4.51, "first_layer_above_highest_ceramic_atom_angstrom": 1.59, "first_layer_to_nearest_ceramic_atom": {"Cu–Ta": {"least_angstrom": 2.88, "mean_angstrom": 3.05, "film_atoms": 9, "film_atoms_near_the_least": 6, "near_means_within_angstrom": 0.35}, "Cu–N": {"least_angstrom": 1.88, "mean_angstrom": 1.99, "film_atoms": 9, "film_atoms_near_the_least": 9, "near_means_within_angstrom": 0.35}}, "in_the_top_angstrom_of_a_cell_of_the_bare_face": "1 N", "area_angstrom2": 52.0, "film_principal_strains": [0.0262, 0.0262], "angle_as_laid_between_film_shortest_in_plane_bond_and_face_shortest_repeat_degrees": 19.1, "k_mesh": [4, 4, 1], "crystals": ["TaN is indexed in P-6m2, with a = 2.930 Å, c = 2.880 Å, as DFT relaxed it. It started from the Crystallography Open Database's entry 1538016, which PET-MAD relaxed first."], "structure_relaxed_by_PET_MAD": {"cell_angstrom": [[1.465, -7.612, 0.0], [7.325, -2.537, 0.0], [0.0, 0.0, 25.816]], "elements": ["Ta", "Ta", "Ta", "Ta", "Ta", "Ta", "Ta", "N", "N", "N", "N", "N", "N", "N", "Ta", "Ta", "Ta", "Ta", "Ta", "Ta", "Ta", "N", "N", "N", "N", "N", "N", "N", "Ta", "Ta", "Ta", "Ta", "Ta", "Ta", "Ta", "N", "N", "N", "N", "N", "N", "N", "Cu", "Cu", "Cu", "Cu", "Cu", "Cu", "Cu", "Cu", "Cu", "Cu", "Cu", "Cu", "Cu", "Cu", "Cu", "Cu", "Cu", "Cu", "Cu", "Cu", "Cu", "Cu", "Cu", "Cu", "Cu", "Cu", "Cu", "Cu", "Cu", "Cu", "Cu", "Cu", "Cu", "Cu", "Cu", "Cu"], "positions_angstrom": [[7.329, -7.615, 5.5], [4.399, -7.615, 5.5], [5.864, -5.078, 5.5], [2.934, -5.078, 5.5], [4.399, -2.54, 5.5], [1.469, -2.54, 5.5], [0.004, -0.003, 5.5], [4.394, -5.92, 6.962], [1.464, -5.92, 6.962], [2.929, -3.382, 6.962], [7.324, -5.92, 6.962], [1.464, -0.845, 6.962], [5.859, -3.382, 6.962], [5.859, -8.457, 6.962], [7.325, -7.612, 8.377], [4.395, -7.612, 8.377], [5.86, -5.075, 8.377], [2.93, -5.075, 8.377], [4.395, -2.537, 8.377], [1.465, -2.537, 8.377], [0.0, 0.0, 8.377], [4.396, -5.919, 9.783], [1.465, -5.917, 9.785], [2.929, -3.38, 9.771], [7.324, -5.92, 9.792], [1.464, -0.846, 9.785], [5.858, -3.384, 9.77], [5.863, -8.456, 9.773], [7.326, -7.605, 11.293], [4.393, -7.61, 11.291], [5.86, -5.073, 11.289], [2.931, -5.071, 11.291], [4.394, -2.532, 11.272], [1.459, -2.532, 11.291], [1.464, -7.606, 11.291], [4.399, -5.922, 12.507], [1.471, -5.914, 12.518], [2.934, -3.376, 12.45], [7.328, -5.913, 12.54], [1.459, -0.837, 12.519], [5.86, -3.374, 12.452], [5.855, -8.454, 12.462], [11.799, -13.07, 14.291], [9.364, -12.172, 14.131], [14.261, -13.795, 14.292], [11.26, -10.496, 14.193], [8.848, -9.587, 14.19], [13.663, -11.302, 14.285], [12.316, -15.561, 14.218], [9.813, -14.727, 14.133], [14.709, -16.357, 14.129], [12.776, -14.154, 16.262], [10.297, -13.304, 16.227], [15.214, -14.991, 16.226], [12.244, -11.61, 16.259], [9.809, -10.76, 16.206], [14.716, -12.418, 16.257], [13.264, -16.693, 16.214], [10.808, -15.813, 16.213], [15.687, -17.502, 16.227], [13.732, -15.266, 18.26], [11.291, -14.42, 18.26], [8.849, -13.574, 18.26], [13.244, -12.728, 18.26], [10.802, -11.882, 18.26], [8.361, -11.037, 18.26], [12.756, -10.191, 18.26], [10.314, -9.345, 18.26], [7.873, -8.499, 18.26], [11.779, -13.01, 20.316], [9.338, -12.164, 20.316], [14.221, -13.856, 20.316], [11.291, -10.473, 20.316], [8.849, -9.627, 20.316], [13.732, -11.319, 20.316], [12.268, -15.548, 20.316], [9.826, -14.702, 20.316], [14.709, -16.393, 20.316]]}, "structure_relaxed_by_DFT": {"cell_angstrom": [[1.465, -7.612, 0.0], [7.325, -2.537, 0.0], [0.0, 0.0, 25.816]], "elements": ["Ta", "Ta", "Ta", "Ta", "Ta", "Ta", "Ta", "N", "N", "N", "N", "N", "N", "N", "Ta", "Ta", "Ta", "Ta", "Ta", "Ta", "Ta", "N", "N", "N", "N", "N", "N", "N", "Ta", "Ta", "Ta", "Ta", "Ta", "Ta", "Ta", "N", "N", "N", "N", "N", "N", "N", "Cu", "Cu", "Cu", "Cu", "Cu", "Cu", "Cu", "Cu", "Cu", "Cu", "Cu", "Cu", "Cu", "Cu", "Cu", "Cu", "Cu", "Cu", "Cu", "Cu", "Cu", "Cu", "Cu", "Cu", "Cu", "Cu", "Cu", "Cu", "Cu", "Cu", "Cu", "Cu", "Cu", "Cu", "Cu", "Cu"], "positions_angstrom": [[7.329, -7.615, 5.5], [4.399, -7.615, 5.5], [5.864, -5.078, 5.5], [2.934, -5.078, 5.5], [4.399, -2.54, 5.5], [1.469, -2.54, 5.5], [0.004, -0.003, 5.5], [4.394, -5.92, 6.962], [1.464, -5.92, 6.962], [2.929, -3.382, 6.962], [7.324, -5.92, 6.962], [1.464, -0.845, 6.962], [5.859, -3.382, 6.962], [5.859, -8.457, 6.962], [7.325, -7.612, 8.377], [4.395, -7.612, 8.377], [5.86, -5.075, 8.377], [2.93, -5.075, 8.377], [4.395, -2.537, 8.377], [1.465, -2.537, 8.377], [0.0, 0.0, 8.377], [4.398, -5.922, 9.787], [1.464, -5.919, 9.787], [2.928, -3.383, 9.777], [7.325, -5.922, 9.794], [1.464, -0.849, 9.786], [5.86, -3.388, 9.777], [5.863, -8.458, 9.777], [7.334, -7.612, 11.288], [4.394, -7.622, 11.28], [5.862, -5.088, 11.289], [2.937, -5.078, 11.286], [4.398, -2.54, 11.284], [1.457, -2.536, 11.286], [1.465, -7.611, 11.281], [4.4, -5.947, 12.506], [1.487, -5.92, 12.51], [2.937, -3.389, 12.435], [7.335, -5.924, 12.558], [1.454, -0.835, 12.513], [5.872, -3.381, 12.436], [5.852, -8.46, 12.442], [11.799, -13.081, 14.256], [9.427, -12.183, 14.061], [14.264, -13.78, 14.256], [11.281, -10.461, 14.115], [8.831, -9.625, 14.112], [13.629, -11.292, 14.248], [12.256, -15.533, 14.139], [9.747, -14.768, 14.063], [14.668, -16.279, 14.058], [12.781, -14.157, 16.19], [10.29, -13.321, 16.152], [15.229, -14.981, 16.151], [12.223, -11.612, 16.187], [9.81, -10.758, 16.122], [14.71, -12.402, 16.185], [13.257, -16.679, 16.126], [10.797, -15.815, 16.128], [15.665, -17.489, 16.15], [13.728, -15.261, 18.167], [11.286, -14.416, 18.167], [8.844, -13.57, 18.167], [13.239, -12.724, 18.167], [10.798, -11.878, 18.167], [8.356, -11.032, 18.167], [12.751, -10.187, 18.167], [10.309, -9.341, 18.167], [7.868, -8.495, 18.167], [11.774, -13.006, 20.222], [9.333, -12.16, 20.222], [14.216, -13.852, 20.222], [11.286, -10.469, 20.222], [8.844, -9.623, 20.222], [13.728, -11.314, 20.222], [12.263, -15.543, 20.222], [9.821, -14.698, 20.222], [14.704, -16.389, 20.222]]}, "run_times": ["search of a film's placings with PET-MAD (78 atoms): 39 s on 16 vCPUs (AMD EPYC).", "r²SCAN+rVV10 relaxation of a slab, 5 runs (36 to 78 atoms): 23 to 151 s each on 16 vCPUs (AMD EPYC)."]}